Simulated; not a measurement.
{"formula": "MgTi2O5", "space_group": "Cmcm", "property": "electric field gradients and quadrupole couplings", "method": {"name": "r²SCAN", "program": "dft", "known_error": "In our tests on 74 crystals, 83 quadrupole couplings of various elements lay typically 10% from the measured ones, and within 25% four times in five, though small ones can be far off."}, "notes": ["The gradients are for atoms at rest. Vzz is the tensor's principal value of largest size. A coupling is the size of eQVzz/h, for the isotope's tabulated quadrupole moment Q (Stone, IAEA, INDC(NDS)-0833, 2021). A site's number counts its element's sites in the structure's order.", "The remaining notes are on the crystal's structure and ground state.", "A crystal with this formula and space group has been made, but this one began from another, predicted structure, and needn't have the same arrangement of atoms.", "In a wide-gap oxide of Ti, V, Nb, Ta, Mo or W, the gap in r²SCAN is typically 0 to 15% below the measured edge of absorption, by our tests."], "caution": "Some of these results are doubtful; see the notes after them.", "values": {"sites": {"Mg": {"Vzz_1e21_V_per_m2": -0.41, "asymmetry": 1.0, "isotope": "25Mg", "quadrupole_coupling_size_MHz": 2.0, "highest_NQR_line_MHz": 0.528}, "Ti": {"Vzz_1e21_V_per_m2": 1.88, "asymmetry": 0.68, "Vzz_axis": "at 79° to its shortest bond (to O)", "isotope": "49Ti", "quadrupole_coupling_size_MHz": 11.3, "highest_NQR_line_MHz": 2.29}, "O1": {"Vzz_1e21_V_per_m2": 1.19, "asymmetry": 0.05, "isotope": "17O", "quadrupole_coupling_size_MHz": 0.735, "highest_NQR_line_MHz": 0.22}, "O2": {"Vzz_1e21_V_per_m2": -0.84, "asymmetry": 0.33, "isotope": "17O", "quadrupole_coupling_size_MHz": 0.519, "highest_NQR_line_MHz": 0.153}, "O3": {"Vzz_1e21_V_per_m2": -2.96, "asymmetry": 0.15, "isotope": "17O", "quadrupole_coupling_size_MHz": 1.83, "highest_NQR_line_MHz": 0.546}}}, "structure": {"cell": {"a": 3.702, "b": 9.998, "c": 11.325}, "sites": [["Mg", "4c", 0, 0.1035, 0.25], ["Ti", "8f", 0, 0.2025, 0.5983], ["O", "4c", 0, 0.7002, 0.25], ["O", "8f", 0, 0.0387, 0.6285], ["O", "8f", 0, 0.2383, 0.0773]], "relaxed_in": "r²SCAN", "starting_structure": "a calculated one from the Materials Project"}, "ground_state": {"method": "r²SCAN", "program": "dft", "energy_above_hull_meV_per_atom": 105, "magnetic_order": "none"}, "notes_on_the_results": {"notes": ["Where the asymmetry is near 1, Vzz's sign and axis say little.", "The remaining notes are on the crystal's structure and ground state.", "The crystal lies 105 meV per atom above another structure of this formula, one from the Materials Project in space group Cmcm too but with its atoms arranged differently."]}, "run_times": {"this_property": ["r²SCAN single point with electric field gradients (16 atoms, 192 k-points): 17 s on 4 vCPUs (AMD EPYC)."]}}